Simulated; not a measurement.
{"formula": "Pb2MgIrO6", "space_group": "P2_1/c", "property": "Bader charges", "method": {"name": "r²SCAN, with Bader's analysis of the density", "program": "our DFT code", "known_error": "In our tests on over 100 crystals, our DFT code's and VASP's mean charges of an element differed by 0.01 e in the median, and by about 0.3 e at most, in perchlorates, where our DFT code's match a calculation with all the electrons."}, "notes": ["A Bader charge is not an oxidation state: in a salt it's usually smaller, and in an alloy it also counts how the atoms share the space.", "Our own script averages the atoms' charges, and gives any maximum of the density on a bond between two like atoms of a non-metal or metalloid to those atoms.", "Electrons between the atoms, as in an electride, count as an atom's unless the density has a maximum there.", "The values leave out spin–orbit coupling.", "The remaining notes are on the crystal's structure and ground state.", "Without a U, r²SCAN can turn an insulating oxide or halide with moments into a metal.", "The magnetic orders were compared without spin–orbit coupling, which is strong on Ir, and can change which is lowest.", "r²SCAN can give a metal moments that are too large, or that the real one lacks, and can choose the wrong order."], "values": {"mean_charges_e": {"Pb": 1.48, "Mg": 1.77, "Ir": 2.19, "O": -1.15}, "mean_basin_volumes_Å3": {"Pb": 18.6, "Mg": 4.6, "Ir": 10.3, "O": 12.1}}, "structure": {"cell": {"a": 5.665, "b": 5.614, "c": 9.72, "beta": 126.19}, "sites": [["Pb", "4e", 0.2386, 0.0084, 0.7507], ["Mg", "2a", 0, 0, 0], ["Ir", "2d", 0.5, 0, 0.5], ["O", "4e", 0.2144, 0.2352, 0.4601], ["O", "4e", 0.2284, 0.7505, 0.4596], ["O", "4e", 0.3284, 0.0049, 0.2604]], "relaxed_in": "r²SCAN", "starting_structure": "a calculated one from the Alexandria database"}, "ground_state": {"method": "r²SCAN", "program": "our DFT code", "energy_above_hull_meV_per_atom": 45, "magnetic_order": "antiferromagnetic"}, "notes_on_the_results": {"notes": ["The remaining notes are on the crystal's structure and ground state.", "Spin–orbit coupling takes the ground state's density of states at the Fermi level from 0.06 to 0.11 per eV per atom."]}, "run_times": {"this_property": ["Our DFT code, r²SCAN single point with Bader charges (20 atoms, 350 k-points, spin-polarised): 1.8 min on 16 vCPUs (Intel Xeon)."]}}